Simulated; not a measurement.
{"formula": "MoO3", "space_group": "P6/mmm", "property": "band gap under pressure", "method": {"name": "r²SCAN, from cells of slightly less and more volume with the shape and atoms relaxed, at 0 K", "program": "dft", "known_error": "In our tests of r²SCAN on nine mostly stiff crystals without moments, the gap's dE/d ln V was on average 1.0 eV from the measured one and its dE/dP 7 meV per GPa, though a soft crystal's error per GPa can be many times that."}, "caution": "Some of these results are doubtful; see the notes after them.", "structure": {"cell": {"a": 7.375, "c": 3.79}, "sites": [["Mo", "3f", 0.5, 0, 0], ["O", "3g", 0.5, 0, 0.5], ["O", "6l", 0.2149, 0.4298, 0]], "relaxed_in": "r²SCAN", "starting_structure": "a calculated one from the Alexandria database"}, "values": {"gap_slope_with_pressure_meV_per_GPa": 4.4, "gap_slope_with_log_volume_eV": -0.77, "least_direct_gap_slope_with_log_volume_eV": -1.82, "hydrostatic_bulk_modulus_GPa": 176}, "ground_state": {"method": "r²SCAN", "program": "dft", "energy_above_hull_meV_per_atom": 111, "band_gap_eV": 0.23, "magnetic_order": "none"}, "notes_on_the_results": {"notes": ["With 1% less and more volume (steps of 0.01 in ln V), and the shape and atoms relaxed, the pressure changes by +1.78 and −1.73 GPa, which is a bulk modulus of 176 GPa. Each 1% of volume changes a by 0.36% and c by 0.28%.", "The r²SCAN gap changes by +8 meV when squeezed and by −8 meV when stretched, so dE/d ln V is −0.77 eV and dE/dP is 4.4 meV per GPa.", "The least direct gap changes by +18 meV when squeezed and by −19 meV when stretched, so its dE/d ln V is −1.82 eV and its dE/dP is 10.4 meV per GPa.", "A slope of under 1 eV in the volume is within the method's error, so even its sign is unsure.", "The remaining notes are on the crystal's structure and ground state.", "The crystal lies 111 meV per atom above another structure of this formula, one from the Materials Project in space group P2_1/c.", "Another structure of this formula, a measured one (COD 9014987) in space group Pnma, lies 83 meV per atom below the crystal.", "In r²SCAN, a gap as narrow as this crystal's is often half the real one, or less."]}, "run_times": {"this_property": ["r²SCAN relaxation in a fixed cell, 5 runs (12 atoms, 250 k-points): from 6 s (1 step) to 8 s (3 steps) on 16 vCPUs (AMD EPYC), summing to 35 s.", "r²SCAN single point with band energies, 3 runs (12 atoms, 200 k-points, bands at 88 k-points): 19 s each on 4 vCPUs (AMD EPYC), summing to 57 s.", "Together these used 13 vCPU-minutes."]}}